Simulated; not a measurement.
{"formula": "DyAsSe", "space_group": "Pnma", "property": "electric field gradients and quadrupole couplings", "method": {"name": "r²SCAN", "program": "our DFT code", "known_error": "These runs use's own PAW data, which differ from the ground state's."}, "notes": ["The gradients are for atoms at rest. Vzz is the tensor's principal value of largest size. A coupling is the size of eQVzz/h, for the isotope's tabulated quadrupole moment Q (Stone, IAEA, INDC(NDS)-0833, 2021).", "In our tests on five metals of lanthanides with 4f in the core, each relaxed in both codes, our DFT code's and VASP's gradients at atoms other than the lanthanide and Pt differed by up to a quarter, and small ones and their asymmetries by more.", "Any hyperfine field from the 4f moments of Dy is left out.", "The remaining notes are on the crystal's structure and ground state.", "Dy is calculated as trivalent, with its 4f electrons held in the core, so their moment and levels are left out. Its PAW file is pslibrary's, regenerated with an added f projector that was set by agreement with VASP."], "caution": "Some of these results are doubtful; see the notes after them.", "structure": {"cell": {"a": 17.468, "b": 3.886, "c": 3.929}, "sites": [["Dy", "4c", 0.1397, 0.25, 0.234], ["As", "4c", 0.0018, 0.25, 0.7123], ["Se", "4c", 0.3125, 0.25, 0.2364]], "relaxed_in": "r²SCAN", "starting_structure": "a calculated one from the Materials Project"}, "values": {"sites": {"Dy": {"Vzz_1e21_V_per_m2": null}, "As": {"Vzz_1e21_V_per_m2": -31.8, "asymmetry": 0.21, "Vzz_axis": "along a", "isotope": "75As", "quadrupole_coupling_size_MHz": 239, "highest_NQR_line_MHz": 120}, "Se": {"Vzz_1e21_V_per_m2": -4.15, "asymmetry": 0.32}}}, "ground_state": {"method": "r²SCAN", "program": "our DFT code", "energy_above_hull_meV_per_atom": 0, "magnetic_order_without_4f_moments": "none"}, "notes_on_the_results": {"notes": ["In 10²¹ V/m², Vzz comes out as +5.18 (asymmetry 0.29) at Dy. That isn't given as a value, since the 4f electrons are frozen as a round shell, which leaves out their own gradient.", "By Löwdin's projections in our DFT code, As's p orbital along the axis of Vzz holds 1.47 electrons, and the two across it 0.99 each on average. These counts move charge from anions to cations, so they compare only between sites with like neighbours, and to about 0.03 electron. In our tests such counts followed large changes of a gradient, but not always those of about 10%.", "At Se, a coarser mesh of k-points may change the gradient by up to a quarter, or by 0.04 × 10²¹ V/m² where it is small.", "The remaining notes are on the crystal's structure and ground state.", "The ground state's bands, in r²SCAN, touch or overlap only slightly, and that functional can close a real gap."]}, "run_times": {"this_property": ["Our DFT code, r²SCAN single point with electric field gradients (12 atoms, 756 k-points): 88 s on 4 vCPUs (Intel Xeon).", "Our DFT code, r²SCAN single point with electric field gradients on a coarser k-mesh as a check (12 atoms, 324 k-points): 43 s on 4 vCPUs (Intel Xeon).", "Our DFT code, r²SCAN single point (12 atoms, 160 k-points): 28 s on 4 vCPUs (AMD EPYC).", "Together these used 11 vCPU-minutes."]}}